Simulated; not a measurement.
{"formula": "Li4RhHfO6", "space_group": "C2", "property": "Bader charges", "method": {"name": "r²SCAN, with Bader's analysis of the density", "program": "our DFT code", "known_error": "In our tests on over 100 crystals, our DFT code's and VASP's mean charges of an element differed by 0.01 e in the median, and by about 0.3 e at most, in perchlorates, where our DFT code's match a calculation with all the electrons."}, "notes": ["Sites are numbered by element in the order of the structure's list, and are given only where an element's atoms differ by 0.05 e or more.", "A Bader charge is not an oxidation state: in a salt it's usually smaller, and in an alloy it also counts how the atoms share the space.", "Our own script averages the atoms' charges, and gives any maximum of the density on a bond between two like atoms of a non-metal or metalloid to those atoms.", "The values leave out spin–orbit coupling.", "The remaining notes are on the crystal's structure and ground state.", "The magnetic orders were compared without spin–orbit coupling, which is strong on Rh, and can change which is lowest.", "r²SCAN can choose the wrong magnetic order, or give one to a crystal that really has none."], "caution": "The crystal's structure or ground state is in some doubt; see the notes after the results.", "structure": {"cell": {"a": 5.163, "b": 8.975, "c": 5.158, "beta": 108.72}, "sites": [["Li", "2a", 0, 0, 0], ["Li", "2a", 0, 0.3132, 0], ["Li", "2a", 0, 0.6839, 0], ["Li", "2b", 0, 0.1611, 0.5], ["Rh", "2b", 0, 0.8281, 0.5], ["Hf", "2b", 0, 0.4981, 0.5], ["O", "4c", 0.2338, 0.6658, 0.7428], ["O", "4c", 0.2429, 0.8326, 0.2668], ["O", "4c", 0.2423, 0.9863, 0.7355]], "relaxed_in": "r²SCAN", "starting_structure": "a calculated one from the Open Quantum Materials Database"}, "values": {"mean_charges_e": {"Li": 0.9, "Rh": 1.52, "Hf": 2.63, "O": -1.29}, "charges_of_unlike_sites_e": {"O1": -1.32, "O2": -1.29, "O3": -1.28}, "mean_basin_volumes_Å3": {"Li": 3.0, "Rh": 10.8, "Hf": 9.7, "O": 13.5}}, "ground_state": {"method": "r²SCAN", "program": "our DFT code", "energy_above_hull_meV_per_atom": 29, "magnetic_order": "ferromagnetic", "kind_of_order_is_decided_in_this_method": false}, "notes_on_the_results": {"notes": ["The remaining notes are on the crystal's structure and ground state.", "The magnetic order is undecided, since an order that lay near or below parallel spins in rougher runs has no final run on this structure.", "A distortion to a lower symmetry strains the crystal by up to 0.3% and shifts atoms by up to 0.04 Å, which is averaged out in the structure that is given.", "Without a U, the gap in r²SCAN of a compound with moments on an open d shell can be several times too narrow."]}, "run_times": {"this_property": ["Our DFT code, r²SCAN single point with Bader charges (24 atoms, 180 k-points, spin-polarised): 88 s on 16 vCPUs (Intel Xeon)."]}}